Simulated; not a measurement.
{"formula": "SrTi4O8", "space_group": "C2/m", "property": "altermagnetism and spin splitting", "method": {"name": "r²SCAN+U (U = 1.4 eV on Ti)", "program": "dft", "known_error": "Its classing of a given order agreed with a second analysis for all 137 antiferromagnets in our tests, so it is as sure as the calculated order and structure."}, "notes": ["These values belong to the calculated collinear order, which may well not be the real one, and another order would have others.", "The remaining notes are on the crystal's structure and ground state.", "r²SCAN+U can choose the wrong magnetic order, or give one to a crystal that really has none.", "A U can give moments to a compound with one d electron that really has none, as it does the metal SrVO₃, and VO₂, whose ions really pair.", "With a U, an order of the d orbitals can distort a crystal far more than it really does."], "caution": "The crystal's structure or ground state is in some doubt; see the notes after the results.", "values": {"is_altermagnet": false, "largest_spin_moment_within_a_sphere_μB": 0.67}, "structure": {"cell": {"a": 10.42, "b": 5.98, "c": 6.841, "beta": 119.35}, "sites": [["Sr", "2a", 0, 0, 0], ["Ti", "2c", 0, 0, 0.5], ["Ti", "2d", 0, 0.5, 0.5], ["Ti", "4f", 0.25, 0.25, 0.5], ["O", "4i", 0.2201, 0, 0.6626], ["O", "4i", 0.2681, 0, 0.3236], ["O", "8j", 0.0346, 0.2509, 0.3248]], "relaxed_in": "r²SCAN+U (U = 1.4 eV on Ti)", "starting_structure": "a calculated one from the Alexandria database"}, "ground_state": {"method": "r²SCAN+U", "program": "dft", "energy_above_hull_meV_per_atom": 89, "magnetic_order": "antiferromagnetic", "kind_of_order_is_decided_in_this_method": false}, "notes_on_the_results": {"notes": ["In the calculated order, spins are parallel out to 2.99 Å, and opposed in all of the Ti1–Ti2 pairs at 5.21 Å and in none of the Ti1–Ti1 pairs at 5.98 Å. An element's sites are numbered as they come in the structure. The real crystal's pattern can be another.", "It isn't an altermagnet, since a translation takes one spin's atoms to the other's, which makes the two spins' bands the same at every k-point. None of the orders that were searched is one.", "The remaining notes are on the crystal's structure and ground state.", "The crystal's relaxation began in space group R-3m with 13 atoms in the primitive cell, and didn't keep that symmetry.", "The magnetic order is undecided, since the states that were compared may fill their orbitals differently.", "Against the structure on which the magnetic orders were first compared, the lowest one's relaxation strains the crystal by up to 1.6% and shifts atoms by up to 0.10 Å."]}}